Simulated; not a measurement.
{"formula": "C18H22MgO14", "space_group": "P-1", "property": "refractive index and optical absorption", "method": {"name": "r²SCAN+rVV10 by independent particles, moved to HSE06's gap, without excitons, local fields, phonons or spin–orbit coupling", "program": "dft", "known_error": "In our tests on three crystals of molecules or rare-gas atoms the refractive index was 6 to 9% too high, partly because their relaxed cells are denser than the measured ones."}, "notes": ["Local fields, which are strong in a molecule or a molecular ion, would lower the index most along its bonds, and can halve the birefringence, though they hardly changed a carbonate's.", "The onsets rest on HSE06's gap, which is too narrow in such crystals, and leave out excitons, which lower a real edge and so take back much of that error, or reverse it. In our two tests, that gap lay 0.3 and 0.4 eV above the measured edge of absorption.", "Coordinates of k are in the reciprocal axes of the conventional cell.", "The remaining notes are on the crystal's structure and ground state.", "In a crystal of molecules, the gap in r²SCAN+rVV10 was typically 35 to 45% narrower than by G₀W₀ in our tests."], "values": {"refractive_index_at_long_wavelengths": 1.72, "electronic_permittivity": 2.95, "refractive_index_at_589_nm": 1.76, "refractive_index_at_589_nm_by_polarisation": {"at 50° from a": 1.49, "at 38° from b": 1.81, "at 42° from a": 1.96}, "birefringence_at_long_wavelengths": 0.406, "birefringence_at_589_nm": 0.467, "abbe_number": 22, "onset_of_direct_absorption_at_1_per_μm_eV": 4.31, "onset_above_band_gap_eV": 0.13, "onset_of_direct_absorption_at_10_per_μm_eV": 4.37, "direct_absorption_at_589_nm_per_μm": 0, "efficiency_of_an_ideal_solar_cell_0.5_μm_thick_by_direct_absorption_percent": 0.0}, "structure": {"cell": {"a": 4.832, "b": 5.507, "c": 18.069, "alpha": 92.16, "beta": 93.29, "gamma": 94.36}, "sites": [["Mg", "1a", 0, 0, 0], ["H", "2i", 0.1434, 0.271, 0.678], ["H", "2i", 0.1608, 0.4249, 0.419], ["H", "2i", 0.1359, 0.6339, 0.7463], ["H", "2i", 0.1924, 0.7734, 0.2237], ["H", "2i", 0.2152, 0.7274, 0.1023], ["H", "2i", 0.2455, 0.3811, 0.0493], ["H", "2i", 0.3815, 0.8183, 0.484], ["H", "2i", 0.4339, 0.9587, 0.1016], ["H", "2i", 0.3872, 0.4919, 0.8026], ["H", "2i", 0.4464, 0.2852, 0.989], ["H", "2i", 0.494, 0.4761, 0.3225], ["C", "2i", 0.0032, 0.1087, 0.6793], ["C", "2i", 0.0156, 0.9255, 0.6242], ["C", "2i", 0.1075, 0.6942, 0.8631], ["C", "2i", 0.1673, 0.2833, 0.3759], ["C", "2i", 0.1828, 0.9164, 0.2662], ["C", "2i", 0.2252, 0.9605, 0.5689], ["C", "2i", 0.2768, 0.6576, 0.796], ["C", "2i", 0.3563, 0.3115, 0.3211], ["C", "2i", 0.3619, 0.1281, 0.2657], ["O", "2i", 0.1101, 0.4448, 0.134], ["O", "2i", 0.1951, 0.8586, 0.9109], ["O", "2i", 0.2253, 0.7826, 0.5186], ["O", "2i", 0.2543, 0.3123, -0.0017], ["O", "2i", 0.2937, 0.855, 0.0716], ["O", "2i", 0.3883, 0.1454, 0.571], ["O", "2i", 0.4678, 0.8642, 0.7913]], "relaxed_in": "r²SCAN+rVV10", "starting_structure": "a measured one from the Crystallography Open Database"}, "ground_state": {"method": "r²SCAN+rVV10", "program": "dft", "energy_above_hull_meV_per_atom": 151, "magnetic_order": "none"}, "notes_on_the_results": {"notes": ["Every transition is moved up by 0.77 eV, which makes the least direct gap 4.27 eV, as in HSE06. The band gap in HSE06 is 4.18 eV, and without phonons nothing is absorbed between the two.", "The transition across r²SCAN+rVV10's least direct gap, at the zone-boundary point k = (−0.5, 0.5, 0.5), is forbidden or nearly so: its Kane energy 2|p|²/m is under 0.01 eV. The first transition at that point whose mean Kane energy is 1 eV or more lies 0.09 eV higher.", "Some polarisation reaches 1 per μm at 4.29 eV, and at 5.11 eV all of them do, a spread of 0.82 eV. The first polarisation lies at 39° from a and the last at 41° from a, 78° apart.", "Up to 11 eV, the mean ε₂, smoothed by 0.1 eV, has 7 peaks, of which the lowest in energy and the most prominent are 3.8 at 4.6 eV, 2.1 at 5.3 eV, 2.5 at 6.2 eV and 2.4 at 7.7 eV.", "The remaining notes are on the crystal's structure and ground state.", "Its volume ends 8% smaller than in the measured structure from which it began. The calculation leaves out thermal and zero-point expansion."]}, "run_times": {"this_property": ["HSE06 single point with band energies (55 atoms, 12 k-points, bands at 6 k-points): 28 s on 16 vCPUs (Intel Xeon).", "r²SCAN+rVV10 single point with independent-particle optics (55 atoms, 40 k-points, 20-point k-mesh for the optics, 217 bands, k·p interpolation between the k-points): 46 s on 16 vCPUs (Intel Xeon).", "r²SCAN+rVV10 single point with independent-particle optics (55 atoms, 40 k-points, 1 k-point for the optics, 80 empty bands): 41 s on 16 vCPUs (Intel Xeon).", "Together these used 31 vCPU-minutes."]}}